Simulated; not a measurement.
{"formula": "RbCeSe2", "space_group": "R-3m", "property": "surface energy and band edges", "of": {"face": "(0 0 0 1)", "termination": "half a plane of Rb, with Se at 2.34 Å beneath it as cut"}, "method": {"name": "r²SCAN+rVV10 on a slab", "program": "dft"}, "notes": ["The cut leaves half of one plane on each side, and a face that ends in a whole plane can have very different values.", "The cut breaks 17.9 Rb–Se (3.45 Å) bonds per nm², for the two new faces together.", "The slab is bare and stoichiometric. A learned potential (PET-OMat) chose its cut and starting positions, from which r²SCAN+rVV10 relaxed it, with its middle held.", "The remaining notes are on the crystal's structure and ground state.", "r²SCAN leaves the 4f electron of trivalent Ce at the Fermi level, which can make an insulator a metal. A partly filled 4f shell has several states in r²SCAN, and a calculation can end in one that is up to 0.1 eV per atom above the lowest.", "r²SCAN+rVV10 can choose the wrong magnetic order, or give one to a crystal that really has none."], "caution": "Some of these results are doubtful; see the notes after them.", "values": {"surface_energy_J_per_m2": null, "ionisation_energy_eV": null, "electron_affinity_eV": null}, "structure": {"cell": {"a": 4.394, "c": 23.62}, "sites": [["Rb", "3a", 0, 0, 0], ["Ce", "3b", 0, 0, 0.5], ["Se", "6c", 0, 0, 0.2343]], "relaxed_in": "r²SCAN+rVV10", "starting_structure": "a measured one from the Crystallography Open Database", "slab": {"atoms": 24, "thickness_A": 23.6, "surface_cell": {"a": 4.39, "b": 7.61, "gamma": 90.0}}}, "ground_state": {"method": "r²SCAN+rVV10", "program": "dft", "energy_above_hull_meV_per_atom": 0, "magnetic_order": "antiferromagnetic", "kind_of_order_is_decided_in_this_method": false}, "notes_on_the_results": {"notes": ["Those differ slightly, which adds to the error of any difference between the runs, and can by itself fail a check.", "The slab, or the cell that it's set against, may not have kept the crystal's state of spins and orbitals. So its figures are unreliable, and none is given as a value.", "The remaining notes are on the crystal's structure and ground state.", "The magnetic order is undecided, since the lowest states are too close to rank with confidence.", "Beside the open 4f shell of trivalent Ce, the gap in r²SCAN+rVV10 usually opens at the 4f levels, and one of this size was typically a third of HSE06's in our tests."], "on_the_method": {"known_error": "None applies, since it gives no value."}}, "run_times": {"this_property": ["The learned potential PET-OMat, first guess at the structure, which DFT may not use (8 atoms): 7 s on 4 vCPUs (Intel Xeon).", "The learned potential PET-OMat, screening and relaxations of candidate slabs, 3 runs (at most 96 atoms): from 25 s (1 face) to 3.4 min (13 faces) on 16 vCPUs, summing to 4.4 min.", "r²SCAN+rVV10 relaxation in a fixed cell, 4 runs (9 k-points, spin-polarised, cell with vacuum): from 64 s (32 atoms, 5 steps) to 5.9 min (48 atoms, 4 steps) on 16 vCPUs, summing to 12 min.", "r²SCAN+rVV10 single point, 9 runs (spin-polarised): from 9 s (8 atoms, 132 k-points) to 7.8 min (48 atoms, 16 k-points, cell with vacuum) on 16 vCPUs, summing to 15 min.", "r²SCAN+rVV10 single point with band energies, 2 runs (48 atoms, spin-polarised, cell with vacuum): 2.4 min (12 k-points, bands at 17 k-points) and 8.7 min (16 k-points, bands at 20 k-points) on 16 vCPUs.", "HSE06 single point with band energies (8 atoms, 30 k-points, bands at 6 k-points, spin-polarised): 2.8 min on 16 vCPUs (AMD EPYC).", "r²SCAN+rVV10 single point with band energies, 2 runs (8 atoms, bands at 1 k-point, spin-polarised): 55 s (30 k-points) and 78 s (80 k-points) on 4 vCPUs (Intel Xeon).", "r²SCAN+rVV10 single point with band energies (24 atoms, 28 k-points, bands at 26 k-points, spin-polarised, cell with vacuum): 49 min on 16 vCPUs (AMD EPYC).", "HSE06 single point, with its SCF unconverged, 4 runs (32 atoms, 4 k-points, spin-polarised, cell with vacuum): 9.4 to 32 min each on 16 vCPUs, summing to 67 min.", "r²SCAN+rVV10 relaxation in a fixed cell (16 atoms, 18 k-points, spin-polarised, cell with vacuum, 5 steps): 7.4 min on 16 vCPUs (Intel Xeon).", "r²SCAN+rVV10 relaxation in a fixed cell (24 atoms, 18 k-points, spin-polarised, cell with vacuum, 2 steps): 8.0 min on 32 vCPUs (Intel Xeon).", "r²SCAN+rVV10 single point, 2 runs (28 k-points, spin-polarised, cell with vacuum): 4.7 min (16 atoms) and 21 min (24 atoms) on 16 vCPUs.", "r²SCAN+rVV10 relaxation in a fixed cell, with its SCF unconverged (24 atoms, 18 k-points, spin-polarised, cell with vacuum): 6.1 min on 16 vCPUs (AMD EPYC).", "Together these used 58 vCPU-hours.", "These runs were for 3 cuts of its faces together."]}}